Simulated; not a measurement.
{"formula": "SrY3Co", "space_group": "Pm-3m", "property": "altermagnetism and spin splitting", "method": {"name": "r²SCAN", "program": "dft", "known_error": "Its classing of a given order agreed with a second analysis for all 137 antiferromagnets in our tests, so it is as sure as the calculated order and structure."}, "notes": ["In the calculated order, spins are opposed in all of the Co–Co pairs at 5.42 Å and in none at 7.66 Å. The real crystal's pattern can be another.", "The remaining notes are on the crystal's structure and ground state.", "r²SCAN puts the magnetic metals Cr, Fe and Co too low in energy beside many of their compounds, so one that has been made can seem unstable, most of all where that element is among its competing phases.", "r²SCAN can give a metal moments that are too large, or that the real one lacks, and can choose the wrong order."], "structure": {"cell": {"a": 5.417}, "sites": [["Sr", "1a", 0, 0, 0], ["Y", "3c", 0, 0.5, 0.5], ["Co", "1b", 0.5, 0.5, 0.5]], "relaxed_in": "r²SCAN", "starting_structure": "a calculated one from the Alexandria database"}, "values": {"is_altermagnet": false, "largest_spin_moment_within_a_sphere_μB": 0.87}, "ground_state": {"method": "r²SCAN", "program": "dft", "energy_above_hull_meV_per_atom": 97, "magnetic_order": "antiferromagnetic"}, "notes_on_the_results": {"notes": ["It isn't an altermagnet, since a translation takes one spin's atoms to the other's, which makes the two spins' bands the same at every k-point. None of the orders that were searched is one."]}}